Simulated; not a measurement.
{"formula": "Co3InSn5", "space_group": "P6/mmm", "property": "relaxed structure and formation energy", "method": {"name": "r²SCAN", "program": "dft", "known_error": "On magnetic metals in our tests, it missed measured formation enthalpies by 0.08 eV per atom and volumes by 2% on average. Its competing phases and elements may have used any of our builds. Put on one zero, their energies agreed within 0.13 meV per atom in nine of ten, but about one magnetic run in fifty ended in another state."}, "notes": ["A learned potential took the relaxation's first steps, and DFT finished it. No distortion of lower symmetry was looked for, except any that an order of spins or orbitals brings, so the crystal may be unstable against one.", "The values with spin–orbit coupling rest on a further run, with no atom moved and the spins started along c. All the others leave it out.", "The hull is built from a list of measured and predicted phases of these elements, in the same method. Most of those were relaxed by a learned potential and then loosely by DFT, which in a few left the potential's cell as it was.", "In our tests the cohesive energies of 22 transition metals missed by 0.4 eV per atom on average, and a compound carries its elements' errors in proportion.", "The states at the Fermi level are averaged over about 0.1 eV.", "A label such as Sn1 counts that element's sites, in the structure's order.", "Our list of phases has no other structure of this formula, so none was compared.", "r²SCAN puts the magnetic metals Cr, Fe and Co too low in energy beside many of their compounds, so one that has been made can seem unstable, most of all where that element is among its competing phases. In our tests, the formation energies of CoSb, Co₂P, Zr₂Co, HfCo₂, FeGe, FeSi and Cr₃Si lay about 0.1 to 0.2 eV per atom above measured ones, but those of Pt's alloys with Cr or Fe (CrPt₃, FePt, FePt₃ and Fe₃Pt) lay about as far below. r²SCAN puts grey tin, the reference for Sn, about 0.1 eV per atom too far below white tin, the metal (against the real difference in Mehl et al., arXiv:2010.07168). So a metal's formation energy can be about 0.1 eV too high for each Sn atom, as our fit to measured intermetallics also finds, with a wide scatter. That changes its energy above the hull only where elemental Sn is a competing phase.", "r²SCAN can give a metal moments that are too large, or that the real one lacks, and can choose the wrong order."], "caution": "Some of these results are doubtful; see the notes after them.", "structure": {"cell": {"a": 5.244, "c": 7.778}, "sites": [["Co", "3f", 0.5, 0, 0], ["In", "1b", 0, 0, 0.5], ["Sn", "1a", 0, 0, 0], ["Sn", "4h", "1/3", "2/3", 0.282]], "relaxed_in": "r²SCAN", "before_relaxation": {"source": "a calculated one from the Open Quantum Materials Database", "space_group": "P6/mmm", "cell": {"a": 5.246, "c": 7.866}, "sites": [["Co", "3f", 0.5, 0, 0], ["In", "1b", 0, 0, 0.5], ["Sn", "1a", 0, 0, 0], ["Sn", "4h", "1/3", "2/3", 0.275]]}}, "values": {"formation_energy_eV_per_atom": 0.146, "energy_above_hull_meV_per_atom": 147, "cohesive_energy_eV_per_atom": 3.51, "band_gap_eV": 0.0, "states_at_fermi_level_per_eV_per_atom": 0.62, "unenhanced_sommerfeld_coefficient_mJ_per_K2_per_mol_of_atoms": 1.47, "density_g_per_cm3": 7.93, "volume_Å3_per_atom": 20.58, "magnetic_order": "ferrimagnetic", "kind_of_order_is_decided_in_this_method": true, "net_moment_μB_per_formula_unit": 1.28, "formation_energy_with_spin_orbit_eV_per_atom": 0.148, "band_gap_with_spin_orbit_eV": 0.0, "states_at_fermi_level_with_spin_orbit_per_eV_per_atom": 0.62, "dimensions_of_bonding": 3, "is_polar": false, "nearest_neighbours_Å": {"Co–Co": 2.62, "Co–Sn": 2.62, "In–Sn": 3.47}, "neighbours": {"Co": "4 Co at 2.62 Å and 6 Sn (2 at 2.62 and 4 at 2.67 Å)", "In": "12 Sn at 3.47 Å", "Sn1": "6 Co at 2.62 Å", "Sn2": "3 Co at 2.67 Å, 4 Sn (3 at 3.03 and 1 at 3.39 Å) and 3 In at 3.47 Å"}, "lowest_mixture_of_other_formulas": [{"formula": "Sn", "share_of_atoms": 0.556}, {"formula": "Co", "share_of_atoms": 0.296}, {"formula": "CoIn3", "space_group": "P4_2/mnm", "share_of_atoms": 0.148, "formation_energy_eV_per_atom": -0.011, "structure_is_from": "the Materials Project"}], "energy_above_that_mixture_meV_per_atom": 147}, "notes_on_the_results": {"notes": ["The formation energy is relative to ferromagnetic fcc Co (lower in r²SCAN than its usual form), tetragonal In and grey Sn.", "In its magnetic order, a distortion strains the crystal by up to 2.0% and shifts atoms by up to 0.03 Å, which is averaged out in the structure that is given."]}, "run_times": {"relaxation_and_ground_state": ["The learned potential PET-OMat, first guess at the structure, which DFT may not use (9 atoms): 8 s on 4 vCPUs (Intel Xeon).", "r²SCAN single point, 9 runs (9 atoms): from 5 s (245 k-points, light settings) to 47 s (245 k-points, spin-polarised, light settings) on 4 vCPUs, summing to 3.5 min.", "r²SCAN single point, 7 runs (18 atoms, spin-polarised, light settings): from 6 s (147 k-points) to 35 s (144 k-points) on 16 vCPUs, summing to 1.9 min.", "r²SCAN relaxation, 5 runs (spin-polarised): from 16 s (9 atoms, 600 k-points, 5 steps) to 43 s (9 atoms, 600 k-points, 6 steps) on 16 vCPUs, summing to 2.1 min.", "r²SCAN relaxation (9 atoms, 245 k-points, 7 steps): 25 s on 4 vCPUs (Intel Xeon).", "r²SCAN single point, 2 runs (9 atoms, spin-polarised, light settings): 50 s (288 k-points) and 51 s (294 k-points) on 4 vCPUs (Intel Xeon).", "r²SCAN single point with band energies (9 atoms, 600 k-points, bands at 223 k-points, spin-polarised): 27 s on 16 vCPUs (AMD EPYC).", "r²SCAN single point with density of states (9 atoms, 144 k-points, 1,152-point k-mesh for the density of states, spin-polarised): 10 s on 16 vCPUs (AMD EPYC).", "r²SCAN+SOC single point with density of states (9 atoms, 144 k-points, 1,152-point k-mesh for the density of states): 37 s on 16 vCPUs (AMD EPYC).", "Together these used 1.8 vCPU-hours."]}}